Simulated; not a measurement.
{"formula": "GdInTeSe", "space_group": "R3m", "property": "altermagnetism and spin splitting", "method": {"name": "r²SCAN+rVV10", "program": "dft", "known_error": "Its classing of a given order agreed with a second analysis for all 137 antiferromagnets in our tests, so it is as sure as the calculated order and structure."}, "notes": ["These values belong to the calculated collinear order, which may well not be the real one, and another order would have others.", "The values leave out spin–orbit coupling.", "The remaining notes are on the crystal's structure and ground state.", "Without spin–orbit coupling, a narrow gap in r²SCAN+rVV10 of a compound of Sb, Te, Hg or Tl can be too wide as well as too narrow.", "r²SCAN+rVV10 can choose the wrong magnetic order, or give one to a crystal that really has none."], "values": {"is_altermagnet": false, "largest_spin_moment_within_a_sphere_μB": 7.0}, "structure": {"cell": {"a": 4.28, "c": 23.562}, "sites": [["Gd", "3a", 0, 0, 0], ["In", "3a", 0, 0, 0.4934], ["Te", "3a", 0, 0, 0.2526], ["Se", "3a", 0, 0, 0.73]], "relaxed_in": "r²SCAN+rVV10", "starting_structure": "a calculated one from the Open Quantum Materials Database"}, "ground_state": {"method": "r²SCAN+rVV10", "program": "dft", "energy_above_hull_meV_per_atom": 71, "magnetic_order": "antiferromagnetic"}, "notes_on_the_results": {"notes": ["In the calculated order, spins are opposed in 2/3 of the Gd–Gd pairs at 4.28 Å. The real crystal's pattern can be another.", "It isn't an altermagnet, since a translation takes one spin's atoms to the other's, which makes the two spins' bands the same at every k-point. None of the orders that were searched is one."]}}